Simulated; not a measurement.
{"formula": "BaSrInGa", "space_group": "F-43m", "property": "Bader charges", "method": {"name": "r²SCAN, with Bader's analysis of the density", "program": "our DFT code", "known_error": "In our tests on over 100 crystals, our DFT code's and VASP's mean charges of an element differed by 0.01 e in the median, and by about 0.3 e at most, in perchlorates, where our DFT code's match a calculation with all the electrons."}, "notes": ["A Bader charge is not an oxidation state: in a salt it's usually smaller, and in an alloy it also counts how the atoms share the space.", "Our own script averages the atoms' charges, and gives any maximum of the density on a bond between two like atoms of a non-metal or metalloid to those atoms.", "Electrons between the atoms, as in an electride, count as an atom's unless the density has a maximum there.", "The remaining notes are on the crystal's structure and ground state.", "r²SCAN can give a metal moments that are too large, or that the real one lacks, and can choose the wrong order."], "structure": {"cell": {"a": 8.211}, "sites": [["Ba", "4a", 0, 0, 0], ["Sr", "4b", 0.5, 0.5, 0.5], ["In", "4c", 0.25, 0.25, 0.25], ["Ga", "4d", 0.75, 0.75, 0.75]], "relaxed_in": "r²SCAN", "starting_structure": "a calculated one from the Alexandria database"}, "values": {"mean_charges_e": {"Ba": 1.1, "Sr": 1.3, "In": -1.24, "Ga": -1.16}, "mean_basin_volumes_Å3": {"Ba": 30.0, "Sr": 22.8, "In": 45.2, "Ga": 40.5}}, "ground_state": {"method": "r²SCAN", "program": "our DFT code", "energy_above_hull_meV_per_atom": 102, "magnetic_order": "ferrimagnetic", "kind_of_order_is_decided_in_this_method": null}, "run_times": {"this_property": ["Our DFT code, r²SCAN single point with Bader charges (4 atoms, 7×7×7 k-mesh, spin-polarised): 57 s on 4 vCPUs (Intel Xeon)."]}}